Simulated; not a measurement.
{"formula": "CaAg2CoF6", "space_group": "P2_1/c", "property": "dielectric response", "method": {"name": "r²SCAN+U (U = 2.3 eV on Co) finite displacements for the vibrations and the Born charges, by forces and Berry phases, and HSE06 perturbation theory for the electronic permittivity, at 0 K, in its magnetic order", "program": "dft", "known_error": "In our tests of this method on magnetic insulators in which HSE06 gave a value, most of them with a U, the electronic permittivity was typically 5% from the measured one (12 crystals, whose mean errors reached 10%), and the static one typically 7% (15, many measured at room temperature, whose mean errors reached 21%)."}, "notes": ["Perturbation theory here doesn't take r²SCAN with spin, so the electronic permittivity is HSE06's, on the same structure.", "The indices and the reflectance, at normal incidence, hold well below the gap and above the vibrations, and the polarisability is by Clausius and Mossotti's relation. A single permittivity is a mean over directions, and the single index and the reflectance follow from the mean electronic permittivity. The principal indices are listed lowest first, and the birefringence is their spread.", "Tensors have x along a and y in the plane of a and b, and a Born tensor is that of the atom at its site's listed position, with a row for each direction of the field. An element's sites are numbered in the structure's order.", "The listed frequencies are harmonic, at Γ and transverse, with each degenerate set given once. Stability away from Γ wasn't calculated.", "The remaining notes are on the crystal's structure and ground state.", "In our tests on five chlorides and bromides, the gap in r²SCAN with a U was up to 1.5 eV too narrow. We have tested no fluoride, whose gap may be several eV too narrow.", "r²SCAN+U can choose the wrong magnetic order, or give one to a crystal that really has none."], "caution": "The crystal's structure or ground state is in some doubt; see the notes after the results.", "structure": {"cell": {"a": 5.751, "b": 5.867, "c": 9.953, "beta": 124.86}, "sites": [["Ag", "4e", 0.2677, 0.0496, 0.751], ["Ca", "2a", 0, 0, 0], ["Co", "2d", 0.5, 0, 0.5], ["F", "4e", 0.1528, 0.0417, 0.263], ["F", "4e", 0.2765, 0.6956, 0.0585], ["F", "4e", 0.3673, 0.2187, 0.0594]], "relaxed_in": "r²SCAN+U (U = 2.3 eV on Co)", "starting_structure": "a calculated one from the Alexandria database"}, "values": {"static_permittivity": 8.23, "electronic_permittivity": 2.52, "ionic_permittivity": 5.71, "refractive_index": 1.59, "principal_refractive_indices": [1.582, 1.588, 1.591], "birefringence": 0.009, "reflectance_below_the_gap": 0.052, "electronic_polarisability_Å3_per_formula_unit": 11.1, "static_permittivity_tensor": [[7.13, 0, 0.09], [0, 8.03, 0], [0.09, 0, 9.53]], "electronic_permittivity_tensor": [[2.53, 0, 0], [0, 2.52, 0], [0, 0, 2.5]], "born_charges_e": [{"site": "Ag", "mean": 1.35, "tensor": [[1.4, -0.08, -0.02], [-0.03, 1.39, 0.05], [0, 0.06, 1.25]]}, {"site": "Ca", "mean": 2.49, "tensor": [[2.49, -0.06, 0.09], [-0.03, 2.48, 0.1], [0.05, 0.11, 2.5]]}, {"site": "Co", "mean": 2.22, "tensor": [[2.19, -0.04, -0.01], [-0.06, 2.25, -0.06], [-0.08, -0.03, 2.23]]}, {"site": "F1", "mean": -1.23, "tensor": [[-1.18, -0.13, -0.08], [-0.16, -1.05, 0.02], [-0.07, 0.03, -1.45]]}, {"site": "F2", "mean": -1.24, "tensor": [[-1.32, 0.18, 0.01], [0.19, -1.32, 0.03], [0.02, 0.04, -1.09]]}, {"site": "F3", "mean": -1.24, "tensor": [[-1.25, -0.17, 0.05], [-0.19, -1.39, 0.1], [0.06, 0.1, -1.09]]}], "infrared_active_frequencies_cm-1": [49, 67, 68, 74, 98, 98, 108, 109, 112, 132, 141, 156, 165, 167, 177, 198, 207, 215, 217, 223, 260, 268, 271, 285, 297, 301, 357, 384, 387, 399, 402, 410, 412], "permittivity_that_each_adds": [0.0, 0.18, 0.2, 0.67, 0.24, 0.0, 0.02, 0.32, 0.15, 0.0, 0.06, 0.12, 0.19, 0.53, 0.01, 0.71, 0.0, 0.21, 0.38, 0.37, 0.13, 0.0, 0.27, 0.16, 0.0, 0.01, 0.01, 0.18, 0.01, 0.26, 0.07, 0.01, 0.21], "other_optical_frequencies_cm-1": [54, 64, 69, 72, 75, 82, 91, 102, 107, 127, 160, 188, 198, 226, 236, 246, 250, 294, 327, 334, 337, 389, 456, 463], "highest_polar_longitudinal_frequency_cm-1": 487}, "ground_state": {"method": "r²SCAN+U", "program": "dft", "energy_above_hull_meV_per_atom": 36, "magnetic_order": "ferromagnetic", "kind_of_order_is_decided_in_this_method": false}, "notes_on_the_results": {"notes": ["Of the 5.71 that the ions add to the mean permittivity, 0.71 comes from the vibration at 198 cm⁻¹ (kinetic energy 65% F, 17% Ca and 15% Co), 0.67 from that at 74 cm⁻¹ (50% F, 20% Ag, 15% Ca and 15% Co) and 0.53 from that at 167 cm⁻¹ (68% F, 17% Ca and 12% Co). The lowest vibration that adds 0.1 or more is at 67 cm⁻¹ (83% Ag and 11% F), and adds 0.18. The polar vibrations' mean frequency, weighted by what each adds and taken over inverse squares, is 126 cm⁻¹.", "The lowest optical vibration's kinetic energy is 78% Ag and 14% F, and the highest one's 100% F.", "The structure's symmetry forbids piezoelectricity.", "For comparison, the crystal was relaxed again and calculated wholly in PBEsol, with a U of 3.32 eV on Co. Its volume there is 1.1% smaller. Its gap on the k-mesh is then 1.77 eV. That gives a mean electronic permittivity of 2.97 and a static one of 9.25, with the lowest vibration at 47 cm⁻¹. That relaxation, and any run in PBEsol with phonons or Berry phases, count in this record's times, but not in its values.", "The remaining notes are on the crystal's structure and ground state.", "The magnetic order is undecided, since the lowest states are too close to rank with confidence."]}, "run_times": {"this_property": ["r²SCAN+U finite-difference Γ-point phonons with their ground state (20 atoms, 60 k-points, spin-polarised): 8.9 min on 16 vCPUs (Intel Xeon).", "r²SCAN+U single point with Berry-phase polarisation, 31 runs (20 atoms, 100 k-points, spin-polarised): 21 to 99 s each on 16 vCPUs, summing to 29 min.", "HSE06 single point (20 atoms, 18 k-points, spin-polarised): 3.9 min on 16 vCPUs (Intel Xeon).", "HSE06 DFPT permittivity and Born charges with their ground state (20 atoms, 18 k-points, further k-points of its own for the field's response, spin-polarised): 8.6 min on 32 vCPUs (Intel Xeon).", "PBEsol+U single point, 4 runs (20 atoms, spin-polarised): from 10 s (24 k-points, light settings) to 52 s (36 k-points) on 4 vCPUs (Intel Xeon), summing to 91 s.", "PBEsol+U single point (20 atoms, 150 k-points, spin-polarised): 10 s on 16 vCPUs (AMD EPYC).", "PBEsol+U search for the lowest filling of the orbitals, 2 runs (20 atoms, spin-polarised, light settings): 14 s (12 k-points) and 3.4 min (8 k-points) on 4 vCPUs (Intel Xeon).", "PBEsol+U relaxation (20 atoms, 36 k-points, spin-polarised, 5 steps): 14 s on 16 vCPUs (Intel Xeon).", "PBEsol+U single point with band energies, 2 runs (20 atoms, 150 k-points, spin-polarised): 18 s (bands at 19 k-points) and 26 s (bands at 98 k-points) on 16 vCPUs (Intel Xeon).", "PBEsol+U DFPT Γ-point phonons, permittivity and Born charges with their ground state (20 atoms, 60 k-points, 96-point k-mesh for the field's response in a reduced basis, spin-polarised): 50 min on 16 vCPUs (Intel Xeon).", "Together these used 30 vCPU-hours."]}}